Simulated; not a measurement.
{"formula": "Li2BaGeTeSe3", "space_group": "Cm", "property": "Bader charges", "method": {"name": "r²SCAN+rVV10, with Bader's analysis of the density", "program": "our DFT code", "known_error": "In our tests on over 100 crystals, our DFT code's and VASP's mean charges of an element differed by 0.01 e in the median, and by about 0.3 e at most, in perchlorates, where our DFT code's match a calculation with all the electrons."}, "notes": ["A Bader charge is not an oxidation state: in a salt it's usually smaller, and in an alloy it also counts how the atoms share the space.", "Our own script averages the atoms' charges, and gives any maximum of the density on a bond between two like atoms of a non-metal or metalloid to those atoms.", "The values leave out spin–orbit coupling.", "The remaining notes are on the crystal's structure and ground state.", "The gap in r²SCAN+rVV10 is typically 20 to 30% too narrow, by our tests."], "values": {"mean_charges_e": {"Li": 0.89, "Ba": 1.46, "Ge": 0.93, "Te": -0.93, "Se": -1.08}, "mean_basin_volumes_Å3": {"Li": 4.3, "Ba": 27.6, "Ge": 15.9, "Te": 47.0, "Se": 38.8}}, "structure": {"cell": {"a": 8.482, "b": 9.884, "c": 6.609, "beta": 129.01}, "sites": [["Li", "4b", 0, 0.237, 0], ["Ba", "2a", 0.4906, 0, 0.516], ["Ge", "2a", 0.9611, 0, 0.4766], ["Te", "2a", 0.3322, 0, 0.8945], ["Se", "2a", 0.9445, 0, 0.106], ["Se", "4b", 0.3076, 0.3046, 0.4892]], "relaxed_in": "r²SCAN+rVV10", "starting_structure": "a calculated one from the Open Quantum Materials Database"}, "ground_state": {"method": "r²SCAN+rVV10", "program": "our DFT code", "energy_above_hull_meV_per_atom": 15, "magnetic_order": "none"}, "run_times": {"this_property": ["Our DFT code, r²SCAN+rVV10 single point with Bader charges (8 atoms, 168 k-points): 45 s on 4 vCPUs (Intel Xeon)."]}}